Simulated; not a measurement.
{"formula": "Eu5Pb3", "space_group": "I4/mcm", "property": "surface energy and work function", "of": {"face": "(1 0 0)", "termination": "Eu, with Pb at 0.76 Å beneath it as cut"}, "method": {"name": "r²SCAN on a slab", "program": "dft", "known_error": "In our r²SCAN tests on four faces of Fe and Ni, work functions were 0.25 to 1.0 eV too low, and Fe's mean surface energy matched measurement; other magnets' are untested."}, "notes": ["The slab was started in the crystal's magnetic order, and no other was tried at the face.", "The surface stress is rough: in our test on one face of a metal, it went from 0.8 to 1.9 N/m with the mesh and the thickness.", "The moments are sizes, for each element's outermost atoms, however deep those lie. Each is within a sphere whose radius is about 0.4 of its atom's shortest bond, so a change in that bond at the face changes the value by that alone.", "The cut breaks 19.2 Eu–Pb (3.40 to 3.73 Å) and 14.4 Eu–Eu (3.61 to 4.14 Å) bonds per nm², for the two new faces together.", "The slab is bare and stoichiometric. A learned potential (PET-OMat) chose its cut and starting positions, from which r²SCAN relaxed it. A reconstruction may have been missed, and no other thickness was tried.", "The values leave out spin–orbit coupling.", "The remaining notes are on the crystal's structure and ground state.", "r²SCAN puts Eu's filled 4f levels too high, which narrows the gap of a compound of divalent Eu or closes it, and its volume can be 5% too small.", "r²SCAN can choose the wrong magnetic order in a metal."], "caution": "The crystal's structure or ground state is in some doubt; see the notes after the results.", "structure": {"cell": {"a": 12.92, "c": 6.461}, "sites": [["Eu", "4b", 0, 0.5, 0.25], ["Eu", "16k", 0.0848, 0.2175, 0], ["Pb", "4a", 0, 0, 0.25], ["Pb", "8h", 0.1585, 0.6585, 0]], "relaxed_in": "r²SCAN", "starting_structure": "a measured one from the Crystallography Open Database", "slab": {"atoms": 32, "thickness_A": 12.9, "surface_cell": {"a": 6.46, "b": 12.92, "gamma": 90.0}}}, "values": {"surface_energy_J_per_m2": 0.88, "work_function_eV": 3.24, "tensile_surface_stress_averaged_over_directions_N_per_m": -0.5, "outer_atoms_move_out_from_slab_middle_A": {"Eu": -0.1}, "moment_within_spheres_of_topmost_atoms_μB": {"Eu": 6.98}, "their_moment_within_spheres_in_the_crystal_μB": {"Eu": 6.91}}, "ground_state": {"method": "r²SCAN", "program": "dft", "energy_above_hull_meV_per_atom": 0, "magnetic_order": "antiferromagnetic"}, "notes_on_the_results": {"notes": ["The remaining notes are on the crystal's structure and ground state.", "Learned potentials relaxed some other structures of this formula and put them higher, and DFT didn't calculate them, so one may still be lower.", "Spin–orbit coupling takes the ground state's density of states at the Fermi level from 1.47 to 2.06 per eV per atom. So large a change may come from a sharp peak, and is then unreliable."]}, "run_times": {"this_property": ["The learned potential PET-OMat, first guess at the structure, which DFT may not use (32 atoms): 8 s on 4 vCPUs (AMD EPYC).", "The learned potential PET-OMat, screening and relaxations of candidate slabs, 3 runs (at most 96 atoms): from 57 s (1 face) to 4.4 min (9 faces) on 16 vCPUs (AMD EPYC), summing to 6.5 min.", "r²SCAN relaxation in a fixed cell, 2 runs (96 atoms, 6 k-points, spin-polarised, cell with vacuum): 7.3 min (6 steps) and 8.1 min (7 steps) on 32 vCPUs (Intel Xeon).", "r²SCAN relaxation in a fixed cell, 3 runs (spin-polarised, cell with vacuum): from 3.8 min (32 atoms, 18 k-points, 5 steps) to 12 min (64 atoms, 12 k-points, 5 steps) on 16 vCPUs, summing to 21 min.", "r²SCAN single point, 8 runs (spin-polarised): from 94 s (32 atoms, 216 k-points) to 13 min (96 atoms, 12 k-points, cell with vacuum) on 16 vCPUs, summing to 49 min.", "Together these used 29 vCPU-hours.", "These runs were for 5 cuts of its faces together."]}}